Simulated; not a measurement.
{"fragment": "CHCHCHCHCHCH", "formula": "C6H6", "face": "Co(0001)", "about": "Part of a network of reactions for the thermal atomic layer deposition of Co on itself. The slab was cut from the crystal at rev-vdW-DF2's lattice (a = 2.478, c = 4.003 Å), and is 6.0 Å thick, with its lowest 50% of atoms held. It's a magnet in rev-vdW-DF2, with up to 1.7 μB on an atom, and the learned potentials that proposed its structures take no spin. In rev-vdW-DF2's tests of this slab with Cl, CO and an adatom, a finer k-mesh than the energies' moved an energy of adsorption by up to 0.02 eV (1.2%), a wider cell (where the site was the same) by 0.01 eV (0.7%), and more held layers by 0.02 eV (0.9%), where the percentages are of those energies' mean size. r²SCAN+rVV10 makes the clean slab a stronger magnet than rev-vdW-DF2 does (1.80 μB an atom against 1.67), and can stand apart on it: counted from CH₄ and H₂, it puts a C atom 0.67 eV higher, against at most 0.13 on the pure metals without spin.", "method": "Plane-wave PAW DFT. rev-vdW-DF2 made the structures and vibrations, from starts that learned potentials proposed, and r²SCAN+rVV10, optB88-vdW and RPBE are single points on those structures. optB88-vdW is close kin to rev-vdW-DF2, so their agreement shows little, and RPBE has no dispersion, so it binds large fragments too weakly. A star marks what is adsorbed. Each fragment is alone in its cell on a clean face, where a film that grows is crowded and rough. Energies are electronic, with no zero-point energy unless they say so. The slab is Co64, with its lowest 32 atoms held, in a cell of 0.85 nm² by 22.5 Å, with a dipole correction. Its k-mesh is 2×2 shifted for structures and 3×3 shifted for energies, which are extrapolated from a Gaussian smearing of 0.2 eV. Each energy had a search for lower electronic states. rev-vdW-DF2's also tested for a magnet, and the other methods have spin only where it found one. Free molecules and solids were relaxed in rev-vdW-DF2 too, in cells and meshes of their own, and each method has one cutoff for them and the slab. Atoms count as bonded within 1.22 times the sum of their covalent radii plus 0.1 Å, and hollows of different stacking aren't told apart. Wavenumbers are with the slab held still, so by the reduced mass the stretch of a bond to one of its atoms is too low, by up to about half where that atom is much the lighter.", "search": "The learned potential PET-MAD relaxed 112 starts, which were made by docking it at random sites. It then tried 96 changes to the lowest. Another learned potential relaxed 144 more starts. DFT relaxed 4 of the proposed structures.", "known_errors": ["Against 9 binding energies of H, O and small molecules on Ru, Rh and Ir, derived from measurements, the mean absolute error was 0.33 eV (29% of the mean size) in rev-vdW-DF2, 0.49 (43%) in r²SCAN+rVV10, 0.33 (29%) in optB88-vdW and 0.29 (25%) in RPBE. In rev-vdW-DF2, all of them were too strong. RPBE's error is mostly that of NH₃ and two alkanes, which it binds too weakly or not at all. In rev-vdW-DF2, 7 differences between them of over 0.2 eV (0.61 on average) were 25% off, and 100% had the right sign. So rev-vdW-DF2 missed our pass mark (0.2 eV and 25%, with differences under 50% off and 85% right in sign). Trends between faces are barely tested. No measured case had a halogen, a precursor or a large ligand, or was on Mo or a compound.", "A random 75 early fragments were searched again, about three times as hard and from another seed. In rev-vdW-DF2 that found a state over 0.1 eV lower (3% of a mean formation energy) in 6 of them, by at most 0.8 eV. The larger ones among them had had about 50 to 65 starts on PET-MAD, where later ones have 112."], "first_starts_that_became_something_else_on_PET-MAD": {"C6H6*": 7, "CHCHCHCHCCH* + H*": 2, "cyclo[CH(CHCHCH)CHCH]*": 2, "cyclo[CH(CH)CHCHCHCH]*": 1, "others": 4}, "formation_energy_eV": {"reaction": "6 CH4(g) → CHCHCHCHCHCH* + 9 H2(g)", "rev-vdW-DF2": 5.29, "r²SCAN+rVV10": 6.34, "optB88-vdW": 5.49, "RPBE": 7.94, "range": "2.65 eV, 42% of their mean size (1.05 eV without RPBE)", "signs": "agree"}, "in_rev-vdW-DF2": {"bonded": "C to 3 Co (×2); C to 1 Co (×4)", "bonds_to_the_slab_Å": {"C1–Co(s)": [1.9, 2.01, 2.06], "C3–Co(s)": [2.09], "C5–Co(s)": [2.09], "C7–Co(s)": [2.1], "C9–Co(s)": [2.1], "C11–Co(s)": [1.89, 2.03, 2.07]}, "own_bonds_Å": {"C1–C3": 1.42, "C3–C5": 1.46, "C5–C7": 1.44, "C7–C9": 1.46, "C9–C11": 1.42}, "bader_charge_e": -1.03, "bader_charges_e": {"C1": -0.41, "C3": -0.09, "C5": -0.11, "C7": -0.12, "C9": -0.09, "C11": -0.4}, "work_function_eV": {"clean": 5.21, "with_it": 4.17}, "d_band_centre_of_the_bonded_atoms_when_clean_eV": -1.39, "moment_of_the_cell_μB": {"clean": 106.89, "with_it": 103.6}, "largest_move_of_a_slab_atom_Å": 0.14, "wavenumbers_cm-1": "117 164 237 278 313 354 371 405 454 478 511 584 703 724 758 801 813 823 827 929 955 1054 1103 1158 1199 1220 1352 1355 1386 1390 2639 2647 2985 2991 2998 3007", "poses_and_their_eV_above_it_on_the_structures_mesh": [["C to 3 Co (×2); C to 1 Co (×4)", 0.0], ["C to 3 Co (×2); C to 1 Co (×3); C to 2 Co", 0.26], ["C to 3 Co (×3); C to 1 Co (×3); H to 1 Co", 0.37], ["C to 3 Co (×2); C to 1 Co (×2); C to 2 Co (×2)", 0.65]], "structure_Å": "C1 0.00 0.00 1.42; H2 -0.89 -0.49 1.93; C3 1.25 -0.26 2.06; H4 1.33 -1.10 2.76; C5 2.38 0.65 2.03; H6 3.31 0.21 2.44; C7 2.38 2.09 2.03; H8 3.30 2.53 2.43; C9 1.23 2.99 2.08; H10 1.31 3.83 2.78; C11 -0.01 2.72 1.45; H12 -0.90 3.22 1.94; Co(s) -1.28 -0.81 0.02; Co(s) 1.22 -0.82 0.05; Co(s) -0.10 1.38 0.12; Co(s) 2.54 1.36 0.07; Co(s) 1.21 3.53 0.05; Co(s) -1.28 3.52 0.02"}, "run_times": ["a search for a fragment's poses with the learned potential PET-MAD (76 atoms): 726 s on 16 vCPUs (Intel Xeon).", "relaxations with a learned potential, and not DFT (76 atoms): 20 s on one shared H100.", "rev-vdW-DF2 relaxation of a slab, 5 runs (64 to 76 atoms): 82 to 534 s each on 16 vCPUs (AMD EPYC, Intel Xeon).", "rev-vdW-DF2 single point on a slab, with a search for lower electronic states, 3 runs (64 to 76 atoms): 138 to 412 s each on 16 vCPUs (Intel Xeon).", "r²SCAN+rVV10 single point on a slab, with a search for lower electronic states, 2 runs (64 to 76 atoms): 241 to 428 s each on 16 vCPUs (AMD EPYC, Intel Xeon).", "optB88-vdW single point on a slab, with a search for lower electronic states, 2 runs (64 to 76 atoms): 277 to 559 s each on 16 vCPUs (Intel Xeon).", "RPBE single point on a slab, with a search for lower electronic states, 2 runs (64 to 76 atoms): 124 to 168 s each on 16 vCPUs (AMD EPYC).", "rev-vdW-DF2 force constants of an adsorbate by finite differences in the DFT code, 2 runs (76 atoms): 578 to 2,317 s each on 16 vCPUs (AMD EPYC, Intel Xeon)."]}